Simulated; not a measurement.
{"formula": "Ag3CrF8", "space_group": "C222", "property": "orbital make-up of the electronic states", "method": {"name": "r²SCAN+U (U = 1 eV on Cr), with Löwdin's projections of the states", "program": "our DFT code", "known_error": "In our tests on eleven compounds of Cr to Ni, VASP's U, which acts on other orbitals than our DFT code's, gave the d states 1 to 9 points more of the valence edge, in one made the lowest empty state another band's, and moved the d states' centre up by up to 0.4 eV and the anion's p down by up to 0.6 in the five where those were compared, while another choice of orbitals often changes a share by 10 to 60% of itself."}, "notes": ["Our DFT code projects the states on free atoms' orbitals, made orthogonal by Löwdin's method, and our own script averages over energy, so counts and shares are approximate.", "A shell's centre is the mean energy of the middle 80% of its filled states, over all its element's atoms, and its marks are the means around their 10% and 90% points. Its count includes its share of the bonds, so a formally empty shell has one too.", "What a shell has below the lowest energy that is counted, as in the 2s bands of N, O and F, is left out, so its count can be short.", "Energies are from the Fermi level, and states are counted down to −12 eV. A shell may have gaps between its marks, so its centre is a mean and needn't be a level. Weight in a distant band can pull a mark far out, and the centre too.", "The U lowers the filled states of the shell that it acts on and raises the empty ones, so these figures depend on its size.", "Densities of states are of both spins, and are converged to about 5%, except beside narrow peaks and in dips. Those at the Fermi level are averaged over about 0.1 eV, so beside a steep edge they take in its tail.", "The rest of the states lies in shells that aren't named, such as most elements' outer s, or in no orbital, as between the atoms. Most metals' empty p shells aren't projected on, so their neighbours' counts and shares take in part of that weight.", "The remaining notes are on the crystal's structure and ground state.", "r²SCAN+U can choose the wrong magnetic order, or give one to a crystal that really has none."], "caution": "The crystal's structure or ground state is in some doubt; see the notes after the results.", "structure": {"cell": {"a": 5.58, "b": 10.526, "c": 6.645}, "sites": [["Ag", "2a", 0, 0, 0], ["Ag", "4k", 0.25, 0.25, 0.7492], ["Cr", "2d", 0, 0, 0.5], ["F", "4g", 0, 0.1993, 0], ["F", "4h", 0, 0.1822, 0.5], ["F", "8l", 0.229, 0.0086, 0.7058]], "relaxed_in": "r²SCAN+U (U = 1 eV on Cr)", "starting_structure": "a calculated one from the Alexandria database"}, "values": {"filled_shells": {"Ag 4d": {"electrons_per_atom": 9.6, "centre_eV": -2.06, "lower_mark_eV": -4.7, "upper_mark_eV": -0.7}, "Cr 3d": {"electrons_per_atom": 3.8, "centre_eV": -2.55, "lower_mark_eV": -5.5, "upper_mark_eV": -0.3}, "F 2p": {"electrons_per_atom": 5.6, "centre_eV": -3.97, "lower_mark_eV": -5.5, "upper_mark_eV": -1.7}}, "states_at_the_fermi_level_per_eV_per_atom": 0.11, "mean_states_per_eV_per_atom_in_ranges_from_the_fermi_level": {"−1.5 to 0 eV": 0.94, "−0.3 to 0 eV": 0.39, "0 to 0.3 eV": 0.12, "0 to 1.5 eV": 0.11}, "shares_at_the_fermi_level_percent": {"Ag 4d": 50, "F 2p": 30, "Cr 3d": 17, "the rest": 3}, "states_at_the_fermi_level_per_eV_per_atom_of_its_element": {"Ag 4d": 0.21, "Cr 3d": 0.22, "F 2p": 0.048}}, "ground_state": {"method": "r²SCAN+U", "program": "our DFT code", "energy_above_hull_meV_per_atom": 52, "magnetic_order": "antiferromagnetic"}, "notes_on_the_results": {"notes": ["Within 1.5 eV of the Fermi level the density of states, per eV and atom and averaged over about 0.1 eV, is highest (2.09) at −1.35 eV. It stays above half of that from −1.53 to −1.23 eV, which reaches beyond those 1.5 eV. Within 1.5 eV of the Fermi level it is lowest (0.000) at the upper end of that range.", "The remaining notes are on the crystal's structure and ground state.", "In its magnetic order, a distortion strains the crystal by up to 1.2% and shifts atoms by up to 0.09 Å, which is averaged out in the structure that is given.", "The electrons with a U may settle in several states, and this is the lowest that a search found in this cell.", "The crystal comes out as a metal with its U, which suits insulators: a U favours moments, and an order of charges or orbitals that would open a gap can be missed."]}, "run_times": {"this_property": ["Our DFT code, r²SCAN+U single point with density of states (24 atoms, 144 k-points, 770-point k-mesh for the density of states, spin-polarised): 6.2 min on 16 vCPUs (AMD EPYC)."]}}